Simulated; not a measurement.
{"fragment": "HCO", "formula": "CHO", "covered_by": "hfac*, 3 in the cell, or 1.9 a nm²", "abbreviations": {"hfac": "hexafluoroacetylacetonate, C5HO2F6"}, "face": "Ir(111)", "about": "Part of a network of reactions for the thermal atomic layer deposition of Ir on itself. The slab was cut from the crystal at rev-vdW-DF2's lattice (a = 3.859 Å), and is 11.1 Å thick, with its lowest 67% of atoms held. In rev-vdW-DF2's tests of this slab with Cl, CO and an adatom, a finer k-mesh than the energies' moved an energy of adsorption by up to 0.02 eV (1.0%), a wider cell (where the site was the same) by 0.05 eV (2.3%), and more held layers by 0.06 eV (2.9%), where the percentages are of those energies' mean size.", "method": "Plane-wave PAW DFT in our DFT code. rev-vdW-DF2 made the structures and vibrations, from starts that learned potentials proposed, and r²SCAN+rVV10, optB88-vdW and RPBE are single points on those structures. optB88-vdW is close kin to rev-vdW-DF2, so their agreement shows little. RPBE has no dispersion, so it binds large fragments too weakly, to the slab and to each other. A star marks what is adsorbed. Energies are electronic, with no zero-point energy unless they say so. PET-MAD ran with D3 dispersion. The slab is Ir150, with its lowest 100 atoms held, in a cell of 1.61 nm² by 30 Å, with a dipole correction. Its k-mesh is 2×2 shifted for structures and 3×3 shifted for energies, which are extrapolated from a Gaussian smearing of 0.2 eV. Each energy had a search for lower electronic states. rev-vdW-DF2's also tested for a magnet, and the other methods have spin only where it found one. In a bond or a structure the slab's atoms are marked (s) and the layer's (l), and z is from the slab's highest atom under the layer alone. Atoms count as bonded within 1.22 times the sum of their covalent radii plus 0.1 Å, and hollows of different stacking aren't told apart. Wavenumbers are with the slab held still, so by the reduced mass the stretch of a bond to one of its atoms is too low, by up to about half where that atom is much the lighter. The layer is held still too, so the stretch of a heavy atom's bond to one of its light atoms can be several times too low. The layer's copies are spectators, and whatever the equation names is added to them. Every structure has that same count, which stay whole on the slab but are arranged anew, and its energy is taken against the layer alone, as its own search arranged it, which needn't be the lowest way. What is added can squeeze the spectators into the rest of a small cell, which can cost more than on a wide face at this coverage. Only a metal atom that is added, bare or in a complex, may bond to spectators, and not if one of its ligands is their like. Any other bond to one counts as another species, and so as another step. Whether such a layer would form, or last at a process's temperature, isn't tested here.", "the_layer_alone_in_rev-vdW-DF2": {"copies_by_their_bonds": {"C to 1 Ir (×2); O to 1 Ir (×2)": 3}}, "known_errors": ["Against 9 binding energies of H, O and small molecules on Ru, Rh and Ir, derived from measurements, the mean absolute error was 0.33 eV (29% of the mean size) in rev-vdW-DF2, 0.49 (43%) in r²SCAN+rVV10, 0.33 (29%) in optB88-vdW and 0.29 (25%) in RPBE. In rev-vdW-DF2, all of them were too strong. RPBE's error is mostly that of NH₃ and two alkanes, which it binds too weakly or not at all. In rev-vdW-DF2, 7 differences between them of over 0.2 eV (0.61 on average) were 25% off, and 100% had the right sign. So rev-vdW-DF2 missed our pass mark (0.2 eV and 25%, with differences under 50% off and 85% right in sign). Trends between faces are barely tested. No measured case had a halogen, a precursor or a large ligand, or was on Mo or a compound.", "That check is of clean faces. Among spectators only two values were checked, water's binding among O on Ru and CO's barrier to burning among O on Rh (with 0.44 of a layer, against the measured 0.5), and the mean absolute error was 0.18 eV (20% of the mean size) in rev-vdW-DF2, 0.33 (37%) in r²SCAN+rVV10, 0.18 (21%) in optB88-vdW and 0.27 (30%) in RPBE. These are too few for a pass.", "A lower arrangement may exist. A fragment that is no step's reactant has seldom had such a start.", "Of 161 random states and tops on covered faces, a search twice as long from another seed found one lower by over 0.1 eV for 29 (18%), by 1.12 eV at most, and only a higher one for 25. It found one for 1 of the 2 that had none.", "In 14 random cases with no spin in the narrower cells, VASP's r²SCAN+rVV10 gave the saddles' heights over their two ends within 0.008 eV of this program's on average (1.0% of their mean size), and 0.04 eV at worst."], "search": "The learned potential PET-MAD relaxed 73 starts, and then 32 changes to the lowest. Some were set aside, as it bonded to a spectator (8 starts); it broke up (5 starts). Another learned potential relaxed the lowest again. DFT relaxed 4 of the proposed structures.", "reaction": "CH4(g) + H2O(g) → HCO* + 2.5 H2(g)", "its_energy_eV": {"covered": {"rev-vdW-DF2": 1.21, "r²SCAN+rVV10": 1.25, "optB88-vdW": 1.13, "RPBE": 2.01, "range": "0.88 eV, 63% of their mean size (0.12 eV without RPBE)", "signs": "agree"}, "clean": {"rev-vdW-DF2": 1.14, "r²SCAN+rVV10": 1.19, "optB88-vdW": 1.09, "RPBE": 1.79}}, "rise_from_the_clean_face_eV": {"rev-vdW-DF2": 0.07, "r²SCAN+rVV10": 0.06, "optB88-vdW": 0.04, "RPBE": 0.22, "range": "0.18 eV, of values near zero (0.03 eV without RPBE)", "signs": "agree"}, "in_rev-vdW-DF2": {"bonded": "C to 1 Ir; O to 1 Ir", "bonded_on_the_clean_face": "C to 1 Ir; O to 1 Ir", "bonds_to_the_slab_Å": {"C1–Ir(s)": [1.96], "O3–Ir(s)": [2.15]}, "own_bonds_Å": {"C1–H2": 1.11, "C1–O3": 1.26}, "bader_charge_e": -0.19, "bader_charges_e": {"C1": 0.68, "H2": 0.13, "O3": -1.0}, "work_function_eV": {"the_layer_alone": 6.14, "with_it": 6.02}, "wavenumbers_cm-1": "136 249 279 398 622 822 1210 1387 2950", "to_the_nearest_spectators_Å": ["H2–F(l) 2.30", "O3–F(l) 2.79", "C1–F(l) 4.09"], "structure_Å": "C1 0.00 0.00 1.85; H2 -0.40 -0.45 2.78; O3 0.67 1.06 1.98; Ir(s) -0.28 -0.75 0.06; Ir(s) 1.09 1.60 -0.05; F(l) -0.56 -2.72 3.13; F(l) 2.89 2.32 3.10; F(l) -2.98 2.58 2.94"}, "notes": ["Some of the clean face's values are from a cell of another width."], "run_times": ["a search for a fragment's layers with the learned potential PET-MAD (234 atoms): 5,997 s on 16 vCPUs (AMD EPYC).", "anneals by molecular dynamics, and relaxations with a learned potential, and not DFT (192 atoms): 169 s on one shared H100.", "relaxations with a learned potential, and not DFT, 2 runs (192 to 195 atoms): 2 to 3 s each on one shared H100.", "rev-vdW-DF2 relaxation of a slab in our DFT code, 9 runs (192 to 195 atoms): 439 to 733 s each on 16 vCPUs (AMD EPYC, Intel Xeon).", "a run of our DFT code that needed more memory, 3 runs (192 to 195 atoms): 425 to 651 s each on 16 vCPUs (AMD EPYC, Intel Xeon).", "a run of our DFT code that needed more memory (192 atoms): 1,212 s on 32 vCPUs (AMD EPYC).", "rev-vdW-DF2 single point on a slab in our DFT code, with a search for lower electronic states (192 atoms): 1,584 s on 60 vCPUs (Intel Xeon).", "a search for a fragment's poses with the learned potential PET-MAD (153 atoms): 358 s on 16 vCPUs (AMD EPYC).", "a search for a fragment's poses among spectators with the learned potential PET-MAD (195 atoms): 911 s on 16 vCPUs (AMD EPYC).", "rev-vdW-DF2 single point on a slab in our DFT code, with a search for lower electronic states, 2 runs (192 to 195 atoms): 1,171 to 1,591 s each on 32 vCPUs (AMD EPYC, Intel Xeon).", "r²SCAN+rVV10 single point on a slab in our DFT code, with a search for lower electronic states, 2 runs (192 to 195 atoms): 1,039 to 1,824 s each on 16 vCPUs (AMD EPYC, Intel Xeon).", "optB88-vdW single point on a slab in our DFT code, with a search for lower electronic states, 2 runs (192 to 195 atoms): 357 to 663 s each on 16 vCPUs (AMD EPYC, Intel Xeon).", "RPBE single point on a slab in our DFT code, with a search for lower electronic states, 2 runs (192 to 195 atoms): 304 to 786 s each on 16 vCPUs (AMD EPYC, Intel Xeon).", "rev-vdW-DF2 single point on a slab in our DFT code, with a search for lower electronic states (192 atoms): 203 s on 16 vCPUs (AMD EPYC).", "rev-vdW-DF2 force constants of an adsorbate by finite differences in our DFT code (195 atoms): 1,087 s on 16 vCPUs (AMD EPYC)."]}